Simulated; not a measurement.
{"formula": "Pt5Ga3", "space_group": "Cmmm", "property": "surface energy and work function", "of": {"face": "(0 1 0)", "terminations": ["Pt3Ga, with Ga at 1.72 Å beneath it as cut", "Ga, with 2 Pt at 0.29 Å beneath it as cut"]}, "method": {"name": "r²SCAN on a slab", "program": "our DFT code", "known_error": "In our r²SCAN tests, work functions were 0.2 eV too low on average and up to 0.7 (37 faces of 16 crystals), and five elements' mean surface energies within 21% of measurement; compounds' are untested."}, "notes": ["The surface stress is rough: in our test on one face of a metal, it went from 0.8 to 1.9 N/m with the mesh and the thickness.", "The cut breaks 27.0 Pt–Ga (2.62 to 2.79 Å), 20.2 Pt–Pt (2.75 to 2.84 Å) and 6.7 Ga–Ga (3.03 Å) bonds per nm², for the two new faces together.", "The slab's two sides differ, so its energy and stress are their means, and any pair of numbers is in the order of the terminations.", "The slab is bare and stoichiometric. A learned potential (PET-OMat) chose its cut and starting positions, from which r²SCAN relaxed it, with its middle held. A reconstruction may have been missed, and no other thickness was tried.", "The values leave out spin–orbit coupling."], "values": {"mean_surface_energy_J_per_m2": 1.5, "work_function_eV": [4.87, 4.56], "mean_tensile_surface_stress_averaged_over_directions_N_per_m": 3.3, "outer_atoms_move_out_from_slab_middle_A": [{"Pt": -0.11, "Ga": 0.39}, {"Ga": 0.14}]}, "structure": {"cell": {"a": 7.49, "b": 8.03, "c": 3.956}, "sites": [["Pt", "2a", 0, 0, 0], ["Pt", "4e", 0.25, 0.25, 0], ["Pt", "4h", 0.2933, 0, 0.5], ["Ga", "2b", 0.5, 0, 0], ["Ga", "4j", 0, 0.2136, 0.5]], "relaxed_in": "r²SCAN", "starting_structure": "a measured one from the Crystallography Open Database", "slab": {"atoms": 24, "thickness_A": 12.0, "surface_cell": {"a": 3.96, "b": 7.49, "gamma": 90.0}}}, "ground_state": {"method": "r²SCAN", "program": "our DFT code", "energy_above_hull_meV_per_atom": 23, "magnetic_order": "none"}, "notes_on_the_results": {"notes": ["Another cut of this face gives 1.37 J/m².", "The remaining notes are on the crystal's structure and ground state.", "An estimate puts this formula's other structure higher. It rests on a stored DFT result in VASP's r²SCAN, shifted by a fit to the scale of our DFT code's r²SCAN. Only the shift depends on a structure that a learned potential relaxed."]}, "run_times": {"this_property": ["The learned potential PET-OMat, first guess at the structure, which DFT may not use (8 atoms): 8 s on 4 vCPUs (AMD EPYC).", "The learned potential PET-OMat, screening and relaxations of candidate slabs, 3 runs (at most 112 atoms): from 40 s (1 face) to 3.4 min (12 faces) on 16 vCPUs (AMD EPYC), summing to 5.0 min.", "Our DFT code, r²SCAN relaxation in a fixed cell, 6 runs (cell with vacuum): from 33 s (24 atoms, 50 k-points, 5 steps) to 87 s (48 atoms, 36 k-points, 5 steps) on 16 vCPUs (AMD EPYC), summing to 6.8 min.", "Our DFT code, r²SCAN single point, 12 runs: from 17 s (8 atoms, 1,904 k-points) to 1.7 min (48 atoms, 64 k-points, cell with vacuum) on 16 vCPUs (AMD EPYC), summing to 9.8 min.", "Together these used 5.8 vCPU-hours.", "These runs were for 6 cuts of its faces together."]}}